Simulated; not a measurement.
{"formula": "HgC4N2H4Br2", "space_group": "Imma", "property": "effective masses", "method": {"name": "r²SCAN+rVV10 without spin–orbit coupling or phonons, as the bare bands' conductivity masses, averaged over each edge's carriers at 300 K", "program": "The DFT code and BoltzTraP2 26.3.1", "known_error": "In our tests against HSE06 with spin–orbit coupling, r²SCAN's mean masses were 8% off for the electrons of 12 semiconductors and 13% off for the holes of nine, which were mostly too light."}, "notes": ["A carrier's mass is the harmonic mean over directions.", "The distance to the next band is the least at one k-point, among the states within 0.1 eV of the edge.", "Spin–orbit coupling on its heavy atoms can change the masses markedly.", "Values are capped at 50 mₑ. A heavier mass is only rough, and the interpolation's noise can make it far too light.", "Coordinates of k are in the reciprocal axes of the conventional cell.", "The remaining notes are on the crystal's structure and ground state.", "Another structure of this formula may hold other molecules, as an isomer does, and then isn't a form of the same compound.", "The gap in r²SCAN+rVV10 is typically 20 to 30% too narrow, by our tests."], "caution": "The crystal's structure or ground state is in some doubt; see the notes after the results.", "values": {"electron_mass_mₑ": 2.8, "electron_masses_by_direction_mₑ": {"along a": 1.6, "along b": 2.9, "along c": 10}, "electron_density_of_states_mass_mₑ": 5.2, "effective_density_of_conduction_states_at_300_K_per_cm3": 2.9e+20, "conduction_bottom_at": "near k = (0.4, 0, 0)", "distance_to_the_next_conduction_band_eV": 0.31, "hole_mass_mₑ": 0.97, "hole_masses_by_direction_mₑ": {"along b": 0.39, "along a": 1.8, "along c": "over 50"}, "hole_density_of_states_mass_mₑ": 2.4, "effective_density_of_valence_states_at_300_K_per_cm3": 9.6e+19, "valence_top_at": "Γ", "distance_to_the_next_valence_band_eV": 0.3}, "structure": {"cell": {"a": 7.326, "b": 7.582, "c": 13.137}, "sites": [["Hg", "4c", 0.25, 0.25, 0.25], ["C", "8i", 0.094, 0.25, 0.5934], ["C", "8i", 0.182, 0.25, 0.4995], ["N", "8i", 0.0898, 0.25, 0.4125], ["H", "8i", 0.1707, 0.25, 0.0078], ["H", "8i", 0.1723, 0.25, 0.6632], ["Br", "8h", 0, 0.0015, 0.1734]], "relaxed_in": "r²SCAN+rVV10", "starting_structure": "a measured one from the Crystallography Open Database"}, "ground_state": {"method": "r²SCAN+rVV10", "program": "dft", "energy_above_hull_meV_per_atom": 300, "magnetic_order": "none"}, "notes_on_the_results": {"notes": ["Holes, whose edge lies at Γ: 0.39 mₑ along b, 1.80 along a and 120 along c, with a harmonic mean of 0.97. Their density-of-states mass, with all bands and valleys, is 2.44 mₑ. At the edge's own wavevector, the next band lies 0.38 eV lower. Among the states within 0.1 eV of the edge, that vertical distance falls to about 0.30 eV.", "The remaining notes are on the crystal's structure and ground state.", "Its volume ends 6% smaller than in the measured structure from which it began. The calculation leaves out thermal and zero-point expansion.", "The crystal's relaxation began in space group C2/c with 26 atoms in the primitive cell, and ended within 0.03 Å of the higher symmetry of space group Imma.", "Another structure of this formula, in space group C2/m, lies 50 meV per atom below the crystal."]}, "run_times": {"this_property": ["r²SCAN+rVV10 single point with band energies, 6 runs (26 atoms, 36 k-points): from 6 s (bands at 1 k-point) to 24 s (bands at 320 k-points) on 16 vCPUs, summing to 91 s.", "BoltzTraP2, band interpolation and Boltzmann transport (26 atoms, 6 bands, 547 irreducible k-points): 5 s on 4 vCPUs (AMD EPYC).", "Together these used 25 vCPU-minutes."]}}